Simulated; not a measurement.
{"fragment": "cyclo[CCHCHCHCH]", "formula": "C5H4", "face": "tetragonal MoSi₂(112)", "about": "Part of a network of reactions for the thermal atomic layer deposition of MoSi2 on itself. The slab was cut from the crystal at rev-vdW-DF2's lattice (a = 3.215, c = 7.867 Å), and is 8.3 Å thick, with its lowest 57% of atoms held and Si outermost. In rev-vdW-DF2 it had the lowest surface energy of 19 endings of 9 low-index faces that aren't polar, each in its smallest cell, at chemical potentials midway between those of the film's equilibria with its two neighbouring solids. In rev-vdW-DF2's tests of this slab with Cl, CO and an adatom, a finer k-mesh than the energies' moved an energy of adsorption by up to 0.02 eV (1.8%), a wider cell (where the site was the same) by 0.03 eV (2.3%), and more held layers by 0.09 eV (7.4%), where the percentages are of those energies' mean size. Its outer atoms shift off their symmetric places, in patterns that lie within 0.02 eV a cell of one another. The film is taken to be this form of the crystal, though it may grow in another, or be amorphous.", "method": "Plane-wave PAW DFT. rev-vdW-DF2 made the structures and vibrations, from starts that learned potentials proposed, and r²SCAN+rVV10, optB88-vdW and RPBE are single points on those structures. optB88-vdW is close kin to rev-vdW-DF2, so their agreement shows little, and RPBE has no dispersion, so it binds large fragments too weakly. A star marks what is adsorbed. Each fragment is alone in its cell on a clean face, where a film that grows is crowded and rough. Energies are electronic, with no zero-point energy unless they say so. The slab is Mo24Si60, with its lowest 48 atoms held, in a cell of 1.24 nm² by 25 Å, with a dipole correction. Its k-mesh is 2×2 shifted for structures and 3×3 for energies, which are extrapolated from a Gaussian smearing of 0.2 eV. Each energy had a search for lower electronic states. rev-vdW-DF2's also tested for a magnet, and the other methods have spin only where it found one. Free molecules and solids were relaxed in rev-vdW-DF2 too, in cells and meshes of their own, and each method has one cutoff for them and the slab. Atoms count as bonded within 1.22 times the sum of their covalent radii plus 0.1 Å, and hollows of different stacking aren't told apart. Wavenumbers are with the slab held still, so by the reduced mass the stretch of a bond to one of its atoms is too low, by up to about half where that atom is much the lighter.", "search": "The learned potential PET-MAD relaxed 112 starts, which were made by docking it at random sites. It then tried 96 changes to the lowest. Another learned potential relaxed 144 more starts. DFT relaxed 5 of the proposed structures.", "known_errors": ["Against 9 binding energies of H, O and small molecules on Ru, Rh and Ir, derived from measurements, the mean absolute error was 0.33 eV (29% of the mean size) in rev-vdW-DF2, 0.49 (43%) in r²SCAN+rVV10, 0.33 (29%) in optB88-vdW and 0.29 (25%) in RPBE. In rev-vdW-DF2, all of them were too strong. RPBE's error is mostly that of NH₃ and two alkanes, which it binds too weakly or not at all. In rev-vdW-DF2, 7 differences between them of over 0.2 eV (0.61 on average) were 25% off, and 100% had the right sign. So rev-vdW-DF2 missed our pass mark (0.2 eV and 25%, with differences under 50% off and 85% right in sign). Trends between faces are barely tested. No measured case had a halogen, a precursor or a large ligand, or was on Mo or a compound.", "A random 75 early fragments were searched again, about three times as hard and from another seed. In rev-vdW-DF2 that found a state over 0.1 eV lower (3% of a mean formation energy) in 6 of them, by at most 0.8 eV. The larger ones among them had had about 50 to 65 starts on PET-MAD, where later ones have 112."], "first_starts_that_became_something_else_on_PET-MAD": {"CHCHCHCHC*": 1}, "formation_energy_eV": {"reaction": "5 CH4(g) → cyclo[CCHCHCHCH]* + 8 H2(g)", "rev-vdW-DF2": 5.39, "r²SCAN+rVV10": 6.11, "optB88-vdW": 5.4, "RPBE": 6.9, "range": "1.51 eV, 25% of their mean size (0.72 eV without RPBE)", "signs": "agree"}, "in_rev-vdW-DF2": {"bonded": "C to 1 Mo and 1 Si; C to 1 Si; C to 1 Mo", "bonds_to_the_slab_Å": {"C1–Si(s)": [1.87], "C1–Mo(s)": [2.56], "C6–Si(s)": [2.09], "C8–Mo(s)": [2.58]}, "own_bonds_Å": {"C1–C2": 1.47, "C2–H3": 1.09, "C2–C4": 1.37, "C4–H5": 1.09, "C4–C6": 1.46, "C6–H7": 1.09, "C1–C8": 1.43, "C6–C8": 1.49, "C8–H9": 1.09}, "bader_charge_e": -1.24, "bader_charges_e": {"C1": -0.77, "C2": -0.06, "H3": 0.05, "C4": -0.05, "H5": 0.05, "C6": -0.42, "H7": 0.05, "C8": -0.14, "H9": 0.06}, "work_function_eV": {"clean": 4.58, "with_it": 4.25}, "d_band_centre_of_the_bonded_atoms_when_clean_eV": -0.28, "largest_move_of_a_slab_atom_Å": 0.22, "wavenumbers_cm-1": "100 171 213 260 270 296 565 590 742 783 818 840 867 884 932 988 1043 1091 1156 1242 1278 1351 1466 3049 3080 3108 3125", "poses_and_their_eV_above_it_on_the_structures_mesh": [["C to 1 Mo and 1 Si; C to 1 Si; C to 1 Mo", 0.0], ["C to 1 Mo and 1 Si; C to 1 Mo; C to 1 Si", 0.0], ["C to 1 Mo and 1 Si; C to 1 Si", 0.16], ["C to 1 Mo and 1 Si; C to 1 Si; C to 1 Mo", 0.21], ["C to 1 Si (×2)", 0.51]], "structure_Å": "C1 0.00 0.00 1.25; C2 1.23 -0.49 1.89; H3 1.51 -1.54 1.94; C4 1.96 0.56 2.37; H5 2.93 0.49 2.86; C6 1.32 1.83 1.99; H7 1.37 2.70 2.66; C8 0.01 1.42 1.41; H9 -0.89 2.02 1.49; Mo(s) 0.30 0.94 -1.11; Si(s) -1.08 -0.93 0.05; Si(s) 2.20 2.33 0.17"}, "run_times": ["a search for a fragment's poses with the learned potential PET-MAD (93 atoms): 618 s on 16 vCPUs (AMD EPYC).", "relaxations with a learned potential, and not DFT (93 atoms): 26 s on one shared H100.", "rev-vdW-DF2 relaxation of a slab, 6 runs (84 to 93 atoms): 23 to 157 s each on 16 vCPUs (AMD EPYC).", "rev-vdW-DF2 single point on a slab, with a search for lower electronic states, 3 runs (84 to 93 atoms): 16 to 317 s each on 16 vCPUs (AMD EPYC, Intel Xeon).", "r²SCAN+rVV10 single point on a slab, with a search for lower electronic states, 2 runs (84 to 93 atoms): 92 to 96 s each on 16 vCPUs (AMD EPYC).", "optB88-vdW single point on a slab, with a search for lower electronic states, 2 runs (84 to 93 atoms): 29 to 40 s each on 16 vCPUs (AMD EPYC).", "RPBE single point on a slab, with a search for lower electronic states, 2 runs (84 to 93 atoms): 29 to 41 s each on 16 vCPUs (AMD EPYC).", "rev-vdW-DF2 force constants of an adsorbate by finite differences in the DFT code, 2 runs (93 atoms): 331 to 524 s each on 16 vCPUs (AMD EPYC, Intel Xeon)."]}